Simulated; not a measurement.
{"formula": "CaIn5O8", "space_group": "F-43m", "property": "surface energy and work function", "of": {"face": "(1 1 1)", "terminations": ["half a plane of In, with Ca at 0.65 Å beneath it as cut", "half a plane of In, with In at 0.69 Å and 3 O at 1.42 Å beneath it as cut"]}, "method": {"name": "r²SCAN on a slab", "program": "dft", "known_error": "In our r²SCAN tests, work functions were 0.2 eV too low on average and up to 0.7 (37 faces of 16 crystals), and five elements' mean surface energies within 21% of measurement; compounds' are untested."}, "notes": ["The surface stress is rough: in our test on one face of a metal, it went from 0.8 to 1.9 N/m with the mesh and the thickness.", "The cut leaves half of one plane on each side, and a face that ends in a whole plane can have very different values.", "The cut breaks 10.7 In–O (2.18 to 2.23 Å) and 2.7 Ca–O (2.24 Å) bonds per nm², for the two new faces together.", "The slab's two sides differ, so its energy and stress are their means, and any pair of numbers is in the order of the terminations.", "The slab is bare and stoichiometric. A learned potential (PET-OMat) chose its cut and starting positions, from which r²SCAN relaxed it, with its middle held. A reconstruction may have been missed, and no other thickness was tried."], "values": {"mean_surface_energy_J_per_m2": 0.89, "work_function_eV": [4.42, 4.18], "mean_tensile_surface_stress_averaged_over_directions_N_per_m": 1.1, "outer_atoms_move_out_from_slab_middle_A": [{"In": 0.11}, {"In": 0.18}]}, "structure": {"cell": {"a": 9.276}, "sites": [["Ca", "4a", 0, 0, 0], ["In", "4c", 0.25, 0.25, 0.25], ["In", "16e", 0.6262, 0.6262, 0.6262], ["O", "16e", 0.386, 0.386, 0.386], ["O", "16e", 0.8608, 0.8608, 0.8608]], "relaxed_in": "r²SCAN", "starting_structure": "a calculated one from the Alexandria database", "slab": {"atoms": 56, "thickness_A": 10.7, "surface_cell": {"a": 6.56, "b": 11.36, "gamma": 90.0}}}, "ground_state": {"method": "r²SCAN", "program": "dft", "energy_above_hull_meV_per_atom": 56, "magnetic_order": "none"}, "notes_on_the_results": {"notes": ["The slab has a gap of 0.12 eV, at whose middle the Fermi level is taken.", "Another cut of this face gives 0.8 J/m², as the mean of its two sides.", "The remaining notes are on the crystal's structure and ground state.", "The ground state's Fermi level lies about 2.3 eV above a gap of about 1.2 eV, with 1 electron between them for every 14 atoms, and about 0.7 eV below a gap of about 0.4 eV, with 1 hole between them for every 14 atoms."]}, "run_times": {"this_property": ["The learned potential PET-OMat, first guess at the structure, which DFT may not use (14 atoms): 11 s on 4 vCPUs (Intel Xeon).", "The learned potential PET-OMat, screening and relaxations of candidate slabs, 3 runs (at most 112 atoms): from 2.2 min (1 face) to 7.0 min (7 faces) on 16 vCPUs (AMD EPYC), summing to 13 min.", "r²SCAN relaxation in a fixed cell, 5 runs (cell with vacuum): from 15 s (28 atoms, 36 k-points, 4 steps) to 1.8 min (56 atoms, 24 k-points, 5 steps) on 16 vCPUs (AMD EPYC), summing to 6.5 min.", "r²SCAN single point, 6 runs: from 17 s (28 atoms, 81 k-points, cell with vacuum) to 2.6 min (28 atoms, 585 k-points) on 16 vCPUs (AMD EPYC), summing to 10 min.", "r²SCAN single point, 2 runs (14 atoms): 2.1 min (1,053 k-points) and 4.0 min (1,080 k-points) on 4 vCPUs (AMD EPYC).", "r²SCAN single point (28 atoms, 504 k-points): 2.9 min on 4 vCPUs (Intel Xeon 6975P-C).", "r²SCAN single point with band energies, 3 runs (cell with vacuum): from 19 s (28 atoms, 81 k-points, bands at 7 k-points) to 1.9 min (56 atoms, 54 k-points, bands at 14 k-points) on 16 vCPUs (AMD EPYC), summing to 3.9 min.", "Together these used 9.6 vCPU-hours.", "These runs were for 5 cuts of its faces together."]}}